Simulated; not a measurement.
{"formula": "Ag4Ga", "space_group": "Fdd2", "property": "plasma frequency and Fermi velocity", "method": {"name": "r²SCAN", "program": "The DFT code and BoltzTraP2 26.3.1", "known_error": "In our tests on 28 metals, its plasma frequencies missed the measured ones by 13% in the median and were mostly too high, most of all in the magnets Fe and FeSn, at 1.7 and 2.6 times the measured."}, "notes": ["BoltzTraP2 interpolated the bands from 561 irreducible k-points. The sums over the Fermi surface are at 300 K, without spin–orbit coupling. The plasma frequency is Drude's, unscreened. All electrons are taken to have one mean free path λ, which isn't calculated. Correlations that make electrons heavier are left out.", "The remaining notes are on the crystal's structure and ground state.", "Another structure of this formula, one from Alexandria in space group I4/m, lies 10 meV per atom below the crystal."], "values": {"plasma_frequency_eV": 6.19, "rms_fermi_velocity_1e5_m_per_s": 10.2, "resistivity_times_mean_free_path_1e-16_ohm_m2": 13.8, "lowest_plasma_frequency_eV": 5.82, "highest_plasma_frequency_eV": 6.43, "resistivity_times_mean_free_path_along_best_axis_1e-16_ohm_m2": 12.7, "resistivity_times_mean_free_path_along_worst_axis_1e-16_ohm_m2": 15.7}, "structure": {"cell": {"a": 9.867, "b": 13.567, "c": 5.118}, "sites": [["Ag", "16b", 0.0386, 0.1985, 0], ["Ag", "16b", 0.0468, 0.0999, 0.5137], ["Ga", "8a", 0, 0, 0.0584]], "relaxed_in": "r²SCAN", "starting_structure": "a calculated one from the Alexandria database"}, "ground_state": {"method": "r²SCAN", "program": "dft", "energy_above_hull_meV_per_atom": 31, "magnetic_order": "none"}, "notes_on_the_results": {"notes": ["The plasma frequency is 6.43 eV along c, 6.30 along b and 5.82 along a, with a root mean square of 6.19. On their own k-mesh, these sums have 0.24 states per eV and atom at the Fermi level.", "The resistivity times λ is 12.7 × 10⁻¹⁶ Ω m² along c, 13.4 along b and 15.7 along a, with a harmonic mean of 13.8."]}, "run_times": {"this_property": ["r²SCAN single point with band energies, 5 runs (10 atoms, 256 k-points): from 12 s (bands at 90 k-points) to 37 s (bands at 561 k-points) on 16 vCPUs (AMD EPYC), summing to 2.1 min.", "BoltzTraP2, band interpolation and Boltzmann transport, 3 runs (10 atoms, 6 bands): from 14 s (218 irreducible k-points) to 16 s (90 irreducible k-points) on 4 vCPUs (AMD EPYC), summing to 44 s.", "Together these used 37 vCPU-minutes."]}}